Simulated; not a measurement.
{"formula": "Pd3IrSe8", "space_group": "R-3m", "property": "relaxed structure and formation energy", "method": {"name": "r²SCAN+rVV10", "program": "dft", "known_error": "On layered crystals in our tests, it missed measured formation enthalpies by 0.08 eV per atom and volumes by 1.9% on average. Its competing phases and elements may have used any of our builds. Put on one zero, their energies agreed within 0.13 meV per atom in nine of ten, but about one magnetic run in fifty ended in another state."}, "notes": ["A learned potential took the relaxation's first steps, and DFT finished it. No distortion of lower symmetry was looked for, except any that an order of spins or orbitals brings, so the crystal may be unstable against one.", "The values with spin–orbit coupling rest on a further run, with no atom moved. All the others leave it out.", "The hull is built from a list of measured and predicted phases of these elements, in the same method. Most of those were relaxed by a learned potential and then loosely by DFT, which in a few left the potential's cell as it was.", "In our tests the cohesive energies of 22 transition metals missed by 0.4 eV per atom on average, and a compound carries its elements' errors in proportion.", "The states at the Fermi level are averaged over about 0.1 eV.", "A label such as Se1 counts that element's sites, in the structure's order.", "The formation energy is relative to fcc Pd (ferromagnetic in r²SCAN+rVV10, unlike the real metal; the moments lower that metal by about 10 meV per Pd atom), fcc Ir and trigonal Se.", "Our list of phases has no other structure of this formula, so none was compared."], "values": {"formation_energy_eV_per_atom": -0.296, "energy_above_hull_meV_per_atom": 50, "cohesive_energy_eV_per_atom": 3.84, "band_gap_eV": 0.0, "states_at_fermi_level_per_eV_per_atom": 0.35, "unenhanced_sommerfeld_coefficient_mJ_per_K2_per_mol_of_atoms": 0.82, "density_g_per_cm3": 7.34, "volume_Å3_per_atom": 21.55, "magnetic_order": "none", "formation_energy_with_spin_orbit_eV_per_atom": -0.298, "band_gap_with_spin_orbit_eV": 0.0, "states_at_fermi_level_with_spin_orbit_per_eV_per_atom": 0.39, "dimensions_of_bonding": 2, "is_polar": false, "nearest_neighbours_Å": {"Ir–Se": 2.48, "Pd–Se": 2.5}, "neighbours": {"Pd": "6 Se (2 at 2.50 and 4 at 2.51 Å) [PdSe₆ octahedron, angles 84 to 96°]", "Ir": "6 Se at 2.48 Å [IrSe₆ octahedron, angles 86 to 94°]", "Se1": "3 Pd at 2.50 Å", "Se2": "1 Ir at 2.48 Å and 2 Pd at 2.51 Å"}, "shortest_distances_of_other_pairs_Å": {"Pd–Pd": 3.68, "Pd–Ir": 3.68}, "lowest_mixture_of_other_formulas": [{"formula": "PdSe2", "space_group": "P-3m1", "share_of_atoms": 0.75, "formation_energy_eV_per_atom": -0.323, "structure_is_by_analogy": true}, {"formula": "IrSe2", "space_group": "Pnma", "share_of_atoms": 0.25, "formation_energy_eV_per_atom": -0.414, "structure_is_from": "the Materials Project"}], "energy_above_that_mixture_meV_per_atom": 50}, "structure": {"cell": {"a": 7.37, "c": 16.496}, "sites": [["Pd", "9d", 0.5, 0, 0.5], ["Ir", "3b", 0, 0, 0.5], ["Se", "6c", 0, 0, 0.2464], ["Se", "18h", 0.1646, 0.8354, 0.5798]], "relaxed_in": "r²SCAN+rVV10", "before_relaxation": {"source": "a calculated one from the Alexandria database", "space_group": "R-3m", "cell": {"a": 7.509, "c": 16.931}, "sites": [["Pd", "9d", 0.5, 0, 0.5], ["Ir", "3b", 0, 0, 0.5], ["Se", "6c", 0, 0, 0.2432], ["Se", "18h", 0.1642, 0.8358, 0.5768]]}}, "notes_on_the_results": {"notes": ["Through its 6 Se, Pd shares edges with 4 Pd and 2 Ir. Through its 6 Se, Ir shares edges with 6 Pd.", "The strongest bonds, judged by their lengths, form layers, and the shortest contact between those is Se–Se at 3.56 Å.", "The PdSe₂ in the mixture lies 9 meV per atom below a measured form, which is in space group Pbca (COD 1539273).", "No lower state came from starting with parallel spins."]}, "run_times": {"relaxation_and_ground_state": ["The learned potential PET-MAD, first guess at the structure, which DFT may not use (12 atoms): 14 s on 4 vCPUs (AMD EPYC).", "r²SCAN+rVV10 single point, 4 runs (12 atoms): from 18 s (5×5×5 k-mesh, light settings) to 28 s (5×5×5 k-mesh, spin-polarised, light settings) on 4 vCPUs (Intel Xeon), summing to 84 s.", "r²SCAN+rVV10 relaxation, 2 runs (12 atoms): 15 s (175 k-points, 6 steps) and 17 s (7×7×7 k-mesh, 2 steps) on 16 vCPUs (Intel Xeon).", "r²SCAN+rVV10 single point with band energies (12 atoms, 243 k-points, bands at 111 k-points): 9 s on 16 vCPUs (AMD EPYC).", "r²SCAN+rVV10 single point with density of states (12 atoms, 80 k-points, 640-point k-mesh for the density of states): 17 s on 16 vCPUs (Intel Xeon).", "r²SCAN+rVV10+SOC single point with density of states (12 atoms, 80 k-points, 640-point k-mesh for the density of states): 20 s on 16 vCPUs (AMD EPYC).", "Together these used 27 vCPU-minutes."]}}